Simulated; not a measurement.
{"material": "CuAu(101) on PtSi(011) (MnP structure)", "family": "metal films on silicides and a germanide", "design": {"metal": "CuAu(101)", "substrate": "PtSi(011)"}, "interface": "CuAu(101) on PtSi(011) (MnP structure)", "metal_structure": "L1₀", "model": "A clean film on a clean face, at 0 K. It is strained to a common cell with at least six of its atoms to a layer, and never to a smaller one or a multiple of that, even where the two lattices match, so it usually meets the face at many different sites. The work of adhesion is the work to part them, or twice the metal's surface energy if that is less. The contact angle follows from it by the Young–Dupré equation.", "method": "r²SCAN+rVV10 with PAW at 450 eV, in the DFT code. The learned potential PET-MAD searched for the face's reconstruction and the film's placing, and DFT relaxed the lowest that it found, with the ceramic's lower half held and the film's outer layers rigid. There is no dipole correction. Each material's crystal and surface energy, and an insulator's band edges, were calculated once beforehand, and aren't among this design's timed runs.", "check_against_measurements": {"summary": "No measurement of wetting was found for these crystals, so the values are unchecked. On insulating oxides and halides, the same method's changes were 0.73 J/m² off, against 0.84 for predicting none.", "properties": {}}, "warnings": ["The film is perfectly ordered, and none of its elements is let gather at a face. Its contact angle is only formal."], "work_of_adhesion_J_per_m2": 2.4, "work_to_part_J_per_m2": 2.4, "work_to_part_before_sides_relax_J_per_m2": 2.56, "work_to_part_by_PET_MAD_J_per_m2": 1.77, "given_back_as_sides_relax_J_per_m2": {"film": 0.12, "ceramic": 0.04}, "contact_angle_degrees": 45, "metal_surface_energy_J_per_m2": 1.41, "ceramic_surface_energy_mean_of_both_faces_J_per_m2": 1.5, "first_layer_above_highest_ceramic_atom_angstrom": 1.85, "first_layer_to_nearest_ceramic_atom": {"Au–Si": {"least_angstrom": 2.33, "mean_angstrom": 2.56, "film_atoms": 6, "film_atoms_near_the_least": 5, "near_means_within_angstrom": 0.35}, "Au–Pt": {"least_angstrom": 2.89, "mean_angstrom": 3.07, "film_atoms": 6, "film_atoms_near_the_least": 5, "near_means_within_angstrom": 0.35}, "Cu–Si": {"least_angstrom": 2.25, "mean_angstrom": 2.68, "film_atoms": 6, "film_atoms_near_the_least": 4, "near_means_within_angstrom": 0.35}, "Cu–Pt": {"least_angstrom": 2.84, "mean_angstrom": 3.17, "film_atoms": 6, "film_atoms_near_the_least": 4, "near_means_within_angstrom": 0.35}}, "in_the_top_angstrom_of_a_cell_of_the_bare_face": "2 Si and 2 Pt", "area_angstrom2": 77.8, "film_principal_strains": [0.0199, -0.0155], "angle_as_laid_between_film_shortest_in_plane_bond_and_face_shortest_repeat_degrees": 58.8, "k_mesh": [5, 2, 1], "crystals": ["PtSi is indexed in Pnma, with a = 5.602 Å, b = 3.598 Å, c = 5.934 Å, as DFT relaxed it. It started from the Crystallography Open Database's entry 2106969, which PET-MAD relaxed first.", "CuAu is indexed in P4/mmm, with a = 2.845 Å, c = 3.533 Å, as DFT relaxed it. It started from the Crystallography Open Database's entry 9004223, which PET-MAD relaxed first."], "structure_relaxed_by_PET_MAD": {"cell_angstrom": [[5.602, 0.0, 0.0], [0.0, 13.88, 0.0], [0.0, 0.0, 27.618]], "elements": ["Si", "Si", "Si", "Si", "Pt", "Pt", "Pt", "Pt", "Pt", "Pt", "Pt", "Pt", "Si", "Si", "Si", "Si", "Si", "Si", "Si", "Si", "Pt", "Pt", "Pt", "Pt", "Pt", "Pt", "Pt", "Pt", "Si", "Si", "Si", "Si", "Si", "Si", "Si", "Si", "Pt", "Pt", "Pt", "Pt", "Pt", "Pt", "Pt", "Pt", "Si", "Si", "Si", "Si", "Cu", "Cu", "Cu", "Cu", "Cu", "Cu", "Au", "Au", "Au", "Au", "Au", "Au", "Cu", "Cu", "Cu", "Cu", "Cu", "Cu", "Au", "Au", "Au", "Au", "Au", "Au", "Cu", "Cu", "Cu", "Cu", "Cu", "Cu", "Au", "Au", "Au", "Au", "Au", "Au", "Cu", "Cu", "Cu", "Cu", "Cu", "Cu", "Au", "Au", "Au", "Au", "Au", "Au"], "positions_angstrom": [[1.821, 2.981, 5.501], [1.821, 9.921, 5.501], [0.982, 6.449, 5.5], [0.982, 13.389, 5.5], [2.788, 5.042, 6.463], [2.788, 11.982, 6.463], [0.016, 1.569, 6.464], [0.016, 8.509, 6.464], [0.04, 4.416, 6.581], [0.04, 11.356, 6.581], [2.764, 0.948, 6.579], [2.764, 7.888, 6.579], [3.812, 2.991, 7.358], [3.812, 9.931, 7.358], [4.593, 6.46, 7.358], [4.593, 13.4, 7.358], [1.74, 4.65, 8.529], [1.74, 11.59, 8.529], [1.061, 1.18, 8.53], [1.061, 8.12, 8.53], [2.769, 6.689, 9.333], [2.769, 13.629, 9.333], [0.032, 3.218, 9.333], [0.032, 10.158, 9.333], [5.569, 6.124, 9.609], [5.573, 13.064, 9.651], [2.841, 2.646, 9.616], [2.833, 9.599, 9.612], [3.83, 4.698, 10.458], [3.845, 11.636, 10.483], [4.579, 1.229, 10.53], [4.566, 8.166, 10.481], [1.774, 6.403, 11.605], [1.796, 13.349, 11.644], [0.984, 2.931, 11.62], [0.984, 9.886, 11.635], [2.846, 1.537, 12.443], [2.815, 8.466, 12.353], [5.527, 5.006, 12.384], [5.634, 11.94, 12.569], [5.638, 0.944, 12.701], [5.578, 7.814, 12.614], [2.764, 4.364, 12.556], [2.841, 11.285, 12.624], [3.657, 6.452, 13.475], [3.814, 13.379, 13.422], [4.623, 3.058, 13.504], [4.651, 9.853, 13.495], [7.519, 6.526, 15.343], [7.297, 1.87, 15.14], [7.243, 11.176, 15.212], [4.59, 6.549, 15.54], [4.569, 1.874, 15.48], [4.479, 11.226, 15.39], [5.97, 8.768, 15.39], [6.002, 4.248, 15.314], [5.858, 13.461, 15.32], [8.7, 8.896, 15.335], [8.742, 4.111, 15.423], [8.594, 13.446, 15.61], [7.367, 8.326, 17.637], [7.313, 3.698, 17.639], [7.246, 12.942, 17.714], [4.514, 8.335, 17.652], [4.586, 3.705, 17.646], [4.564, 12.954, 17.681], [5.986, 6.028, 17.642], [5.962, 1.379, 17.646], [5.931, 10.624, 17.611], [8.764, 5.971, 17.698], [8.733, 1.415, 17.68], [8.719, 10.66, 17.635], [7.34, 5.533, 19.902], [7.34, 0.907, 19.902], [7.34, 10.16, 19.902], [4.539, 5.533, 19.902], [4.539, 0.907, 19.902], [4.539, 10.16, 19.902], [5.94, 7.847, 19.902], [5.94, 3.22, 19.902], [5.94, 12.473, 19.902], [8.741, 7.847, 19.902], [8.741, 3.22, 19.902], [8.741, 12.473, 19.902], [7.34, 7.354, 22.118], [7.34, 2.727, 22.118], [7.34, 11.98, 22.118], [4.539, 7.354, 22.118], [4.539, 2.727, 22.118], [4.539, 11.98, 22.118], [5.94, 5.04, 22.118], [5.94, 0.414, 22.118], [5.94, 9.667, 22.118], [8.741, 5.04, 22.118], [8.741, 0.414, 22.118], [8.741, 9.667, 22.118]]}, "structure_relaxed_by_DFT": {"cell_angstrom": [[5.602, 0.0, 0.0], [0.0, 13.88, 0.0], [0.0, 0.0, 27.618]], "elements": ["Si", "Si", "Si", "Si", "Pt", "Pt", "Pt", "Pt", "Pt", "Pt", "Pt", "Pt", "Si", "Si", "Si", "Si", "Si", "Si", "Si", "Si", "Pt", "Pt", "Pt", "Pt", "Pt", "Pt", "Pt", "Pt", "Si", "Si", "Si", "Si", "Si", "Si", "Si", "Si", "Pt", "Pt", "Pt", "Pt", "Pt", "Pt", "Pt", "Pt", "Si", "Si", "Si", "Si", "Cu", "Cu", "Cu", "Cu", "Cu", "Cu", "Au", "Au", "Au", "Au", "Au", "Au", "Cu", "Cu", "Cu", "Cu", "Cu", "Cu", "Au", "Au", "Au", "Au", "Au", "Au", "Cu", "Cu", "Cu", "Cu", "Cu", "Cu", "Au", "Au", "Au", "Au", "Au", "Au", "Cu", "Cu", "Cu", "Cu", "Cu", "Cu", "Au", "Au", "Au", "Au", "Au", "Au"], "positions_angstrom": [[1.821, 2.981, 5.501], [1.821, 9.921, 5.501], [0.982, 6.449, 5.5], [0.982, 13.389, 5.5], [2.788, 5.042, 6.463], [2.788, 11.982, 6.463], [0.016, 1.569, 6.464], [0.016, 8.509, 6.464], [0.04, 4.416, 6.581], [0.04, 11.356, 6.581], [2.764, 0.948, 6.579], [2.764, 7.888, 6.579], [3.812, 2.991, 7.358], [3.812, 9.931, 7.358], [4.593, 6.46, 7.358], [4.593, 13.4, 7.358], [1.74, 4.65, 8.529], [1.74, 11.59, 8.529], [1.061, 1.18, 8.53], [1.061, 8.12, 8.53], [2.769, 6.689, 9.333], [2.769, 13.629, 9.333], [0.032, 3.218, 9.333], [0.032, 10.158, 9.333], [5.564, 6.125, 9.605], [5.568, 13.065, 9.623], [2.844, 2.649, 9.602], [2.836, 9.599, 9.611], [3.84, 4.696, 10.458], [3.859, 11.635, 10.473], [4.567, 1.23, 10.501], [4.548, 8.164, 10.467], [1.784, 6.452, 11.603], [1.804, 13.391, 11.627], [0.979, 2.98, 11.605], [0.988, 9.913, 11.616], [2.834, 1.573, 12.428], [2.817, 8.521, 12.397], [5.539, 5.049, 12.395], [5.613, 11.966, 12.483], [5.638, 0.979, 12.64], [5.588, 7.862, 12.57], [2.754, 4.401, 12.539], [2.82, 11.343, 12.59], [3.671, 6.481, 13.453], [3.822, 13.422, 13.413], [4.612, 3.079, 13.481], [4.642, 9.9, 13.48], [7.52, 6.552, 15.288], [7.276, 1.871, 15.021], [7.218, 11.204, 15.16], [4.574, 6.586, 15.51], [4.56, 1.915, 15.461], [4.51, 11.248, 15.387], [5.961, 8.789, 15.353], [5.974, 4.27, 15.28], [5.843, 13.491, 15.24], [8.688, 8.962, 15.303], [8.71, 4.109, 15.394], [8.583, 13.453, 15.581], [7.37, 8.332, 17.567], [7.308, 3.716, 17.592], [7.229, 12.964, 17.651], [4.496, 8.342, 17.583], [4.589, 3.716, 17.572], [4.569, 12.974, 17.611], [5.983, 6.04, 17.575], [5.962, 1.392, 17.573], [5.922, 10.625, 17.564], [8.762, 5.971, 17.632], [8.725, 1.43, 17.618], [8.702, 10.68, 17.577], [7.338, 5.512, 19.802], [7.338, 0.886, 19.802], [7.338, 10.139, 19.802], [4.536, 5.512, 19.802], [4.536, 0.886, 19.802], [4.536, 10.139, 19.802], [5.937, 7.826, 19.802], [5.937, 3.199, 19.802], [5.937, 12.452, 19.802], [8.738, 7.826, 19.802], [8.738, 3.199, 19.802], [8.738, 12.452, 19.802], [7.338, 7.333, 22.018], [7.338, 2.706, 22.018], [7.338, 11.959, 22.018], [4.536, 7.333, 22.018], [4.536, 2.706, 22.018], [4.536, 11.959, 22.018], [5.937, 5.019, 22.018], [5.937, 0.393, 22.018], [5.937, 9.646, 22.018], [8.738, 5.019, 22.018], [8.738, 0.393, 22.018], [8.738, 9.646, 22.018]]}, "run_times": ["search of a film's placings with PET-MAD (96 atoms): 77 s on 16 vCPUs (AMD EPYC).", "r²SCAN+rVV10 relaxation of a slab, 5 runs (48 to 96 atoms): 59 to 418 s each on 16 vCPUs (AMD EPYC, Intel Xeon)."]}